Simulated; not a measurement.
{"series": "Knocking atoms off Si(110), with one H on each top Si atom, then modified (H replaced by F: 3 in the cell, or 2.4 per nm²), along the normal", "what_changes": "the kicked atoms", "about": "These values are gathered from the members' own records, and the series may have further members that aren't given here. A pair of members is compared in the methods that have both. The methods disagree on it if two put it in opposite orders, each by more than any stated margin, and it's otherwise too close to tell if one is within that margin. Signs are counted likewise. A percentage is null where the mean size is within the margin. Agreement between methods doesn't show that they're right.", "quantities": [{"quantity": "the least kick that takes it off, in eV", "methods_and_checks": ["Molecular dynamics in r²SCAN in VASP, on few k-points, with each threshold found to within 3%. Where surfaces are compared, each has one site, chosen for its few bonds to the host, and beside a foreign atom if any is. It needn't be the easiest site. A group's atoms all get the same velocity, and the threshold for a recoil of just one of them could be quite different. A sample was searched again in other functionals. Three thresholds in r²SCAN were checked against electron-beam damage. A threshold's largest part is the energy to free an atom, which was checked by 24 elements' cohesive energies, without zero-point or spin–orbit terms. In r²SCAN those are a mean of 0.36 eV (6%) off, and the differences between elements 0.51 eV (25%), of which 94% have the right sign. The three thresholds meet the marks that were set beforehand, but those differences miss theirs, of 20%, so a comparison between elemental solids is rough."], "members": [{"member": "F from atom 74, with 1 bond to Si", "r²SCAN": 6.93}, {"member": "SiF from atom 65, with 3 bonds to Si", "note": "After a weaker kick it comes back while moving fast sideways, and might then bounce off.", "r²SCAN": 9.6}]}, {"quantity": "the frozen removal energy, in eV", "methods_and_checks": ["In VASP, on few k-points. The energy to take the kicked atoms far away with every atom frozen, theirs and the slab's, as single points on the r²SCAN structure. The slab and the free atoms are each neutral, and each the lowest that a few starting spins led to. The other methods start from r²SCAN's electronic states, and only rVV10 has long-range dispersion. Nothing relaxes, so it's more than a desorption energy. It can't be measured."], "members": [{"member": "F from atom 74, with 1 bond to Si", "r²SCAN": 5.8, "r²SCAN+rVV10": 5.84, "PBEsol": 6.16, "RPBE": 5.56, "HSE06": 5.68}, {"member": "SiF from atom 65, with 3 bonds to Si", "r²SCAN": 6.61, "r²SCAN+rVV10": 6.79, "PBEsol": 6.55, "RPBE": 5.8, "HSE06": 6.64}], "agreement": {"margin": 0.1, "all methods": {"on_each_member's_sign": {"agree": 2, "disagree": 0}, "on_each_pair's_order": {"agree": 1, "disagree": 0}}, "r²SCAN+rVV10 against r²SCAN": {"on_each_member's_sign": {"agree": 2, "disagree": 0}, "on_each_pair's_order": {"agree": 1, "disagree": 0}, "mean_difference": 0.11, "mean_absolute_difference_as_percent_of_the_mean_size": 1.8, "mean_absolute_difference_in_changes_between_members_as_percent_of_their_mean_size": 17.3}, "PBEsol against r²SCAN": {"on_each_member's_sign": {"agree": 2, "disagree": 0}, "on_each_pair's_order": {"agree": 1, "disagree": 0}, "mean_difference": 0.15, "mean_absolute_difference_as_percent_of_the_mean_size": 3.4, "mean_absolute_difference_in_changes_between_members_as_percent_of_their_mean_size": 51.9}, "RPBE against r²SCAN": {"on_each_member's_sign": {"agree": 2, "disagree": 0}, "on_each_pair's_order": {"agree": 1, "disagree": 0}, "mean_difference": -0.525, "mean_absolute_difference_as_percent_of_the_mean_size": 8.5, "mean_absolute_difference_in_changes_between_members_as_percent_of_their_mean_size": 70.4}, "HSE06 against r²SCAN": {"on_each_member's_sign": {"agree": 2, "disagree": 0}, "on_each_pair's_order": {"agree": 1, "disagree": 0}, "mean_difference": -0.045, "mean_absolute_difference_as_percent_of_the_mean_size": 1.2, "mean_absolute_difference_in_changes_between_members_as_percent_of_their_mean_size": 18.5}}}]}